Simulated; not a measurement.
{"series": "exchange with a surface group, as the crystal changes (reaction: SiH₄(g) + H* → SiH₃* + H₂(g); face: (111); cover of the other sites: H)", "what_changes": "the crystal", "about": "These values are gathered from the members' own records, and the series may have further members that aren't given here. A pair of members is compared in the methods that have both. The methods disagree on it if two put it in opposite orders, each by more than any stated margin, and it's otherwise too close to tell if one is within that margin. Signs are counted likewise. A percentage is null where the mean size is within the margin. Agreement between methods doesn't show that they're right.", "quantities": [{"quantity": "the barrier from the lowest earlier minimum on the surface to the saddle, in eV", "methods_and_checks": ["Plane-wave PAW DFT on slabs in the DFT code, with no zero-point terms. A learned potential proposed the structures, r²SCAN+rVV10 converged them, and any other method is a single point on those. This sort of step hasn't been checked against measurements. Where 17 of our saddles' energies from the gas were set against experiments, mostly for small molecules on silicon and metals, r²SCAN+rVV10 was off by 0.38 eV on average (70% of their mean size), and too low in 16. On the same structures the error was 0.30 eV (55%) in rev-vdW-DF2, 0.28 eV (51%) in RPBE. RPBE has no dispersion term, so can put a state that dispersion binds, as it does a large adsorbed molecule, far too high. The methods' agreement is therefore also counted without it. A value “on a cluster” is a hybrid's on the slab, corrected to the named method on a cluster that is cut from it, and so isn't independent of that hybrid's."], "members": [{"member": "Ge, at a surface Ge atom", "r²SCAN+rVV10": 2.36, "CCSD(T) on a cluster": 2.57, "HSE06-D3(BJ)": 2.4, "rev-vdW-DF2": 2.24, "RPBE": 2.26, "ωB97M-V": 2.52}, {"member": "Si, at a surface Si atom", "r²SCAN+rVV10": 2.37, "CCSD(T) on a cluster": 2.57, "HSE06-D3(BJ)": 2.41, "rev-vdW-DF2": 2.25, "RPBE": 2.27, "ωB97M-V": 2.52}], "agreement": {"margin": 0.03, "all methods but CCSD(T) on a cluster and RPBE": {"on_each_member's_sign": {"agree": 2, "disagree": 0}, "on_each_pair's_order": {"agree": 0, "disagree": 0, "too_close_to_tell": 1}}, "all methods": {"on_each_member's_sign": {"agree": 2, "disagree": 0}, "on_each_pair's_order": {"agree": 0, "disagree": 0, "too_close_to_tell": 1}}, "HSE06-D3(BJ) against r²SCAN+rVV10": {"on_each_member's_sign": {"agree": 2, "disagree": 0}, "on_each_pair's_order": {"agree": 0, "disagree": 0, "too_close_to_tell": 1}, "mean_difference": 0.04, "mean_absolute_difference_as_percent_of_the_mean_size": 1.7, "mean_absolute_difference_in_changes_between_members_as_percent_of_their_mean_size": null}, "rev-vdW-DF2 against r²SCAN+rVV10": {"on_each_member's_sign": {"agree": 2, "disagree": 0}, "on_each_pair's_order": {"agree": 0, "disagree": 0, "too_close_to_tell": 1}, "mean_difference": -0.12, "mean_absolute_difference_as_percent_of_the_mean_size": 5.1, "mean_absolute_difference_in_changes_between_members_as_percent_of_their_mean_size": null}, "ωB97M-V against r²SCAN+rVV10": {"on_each_member's_sign": {"agree": 2, "disagree": 0}, "on_each_pair's_order": {"agree": 0, "disagree": 0, "too_close_to_tell": 1}, "mean_difference": 0.155, "mean_absolute_difference_as_percent_of_the_mean_size": 6.6, "mean_absolute_difference_in_changes_between_members_as_percent_of_their_mean_size": null}, "CCSD(T) on a cluster against r²SCAN+rVV10": {"on_each_member's_sign": {"agree": 2, "disagree": 0}, "on_each_pair's_order": {"agree": 0, "disagree": 0, "too_close_to_tell": 1}, "mean_difference": 0.205, "mean_absolute_difference_as_percent_of_the_mean_size": 8.7, "mean_absolute_difference_in_changes_between_members_as_percent_of_their_mean_size": null}, "RPBE against r²SCAN+rVV10": {"on_each_member's_sign": {"agree": 2, "disagree": 0}, "on_each_pair's_order": {"agree": 0, "disagree": 0, "too_close_to_tell": 1}, "mean_difference": -0.1, "mean_absolute_difference_as_percent_of_the_mean_size": 4.2, "mean_absolute_difference_in_changes_between_members_as_percent_of_their_mean_size": null}}}, {"quantity": "the largest rise on the whole way from the reactants to the products, any desorption included, in eV", "methods_and_checks": ["Plane-wave PAW DFT on slabs in the DFT code, with no zero-point terms. A learned potential proposed the structures, r²SCAN+rVV10 converged them, and any other method is a single point on those. This sort of step hasn't been checked against measurements. Where 17 of our saddles' energies from the gas were set against experiments, mostly for small molecules on silicon and metals, r²SCAN+rVV10 was off by 0.38 eV on average (70% of their mean size), and too low in 16. On the same structures the error was 0.30 eV (55%) in rev-vdW-DF2, 0.28 eV (51%) in RPBE. RPBE has no dispersion term, so can put a state that dispersion binds, as it does a large adsorbed molecule, far too high. The methods' agreement is therefore also counted without it. A value “on a cluster” is a hybrid's on the slab, corrected to the named method on a cluster that is cut from it, and so isn't independent of that hybrid's."], "members": [{"member": "Ge, at a surface Ge atom", "r²SCAN+rVV10": 2.36, "CCSD(T) on a cluster": 2.57, "HSE06-D3(BJ)": 2.4, "rev-vdW-DF2": 2.24, "RPBE": 2.37, "ωB97M-V": 2.52}, {"member": "Si, at a surface Si atom", "r²SCAN+rVV10": 2.37, "CCSD(T) on a cluster": 2.57, "HSE06-D3(BJ)": 2.41, "rev-vdW-DF2": 2.25, "RPBE": 2.36, "ωB97M-V": 2.52}], "agreement": {"margin": 0.03, "all methods but CCSD(T) on a cluster and RPBE": {"on_each_member's_sign": {"agree": 2, "disagree": 0}, "on_each_pair's_order": {"agree": 0, "disagree": 0, "too_close_to_tell": 1}}, "all methods": {"on_each_member's_sign": {"agree": 2, "disagree": 0}, "on_each_pair's_order": {"agree": 0, "disagree": 0, "too_close_to_tell": 1}}, "HSE06-D3(BJ) against r²SCAN+rVV10": {"on_each_member's_sign": {"agree": 2, "disagree": 0}, "on_each_pair's_order": {"agree": 0, "disagree": 0, "too_close_to_tell": 1}, "mean_difference": 0.04, "mean_absolute_difference_as_percent_of_the_mean_size": 1.7, "mean_absolute_difference_in_changes_between_members_as_percent_of_their_mean_size": null}, "rev-vdW-DF2 against r²SCAN+rVV10": {"on_each_member's_sign": {"agree": 2, "disagree": 0}, "on_each_pair's_order": {"agree": 0, "disagree": 0, "too_close_to_tell": 1}, "mean_difference": -0.12, "mean_absolute_difference_as_percent_of_the_mean_size": 5.1, "mean_absolute_difference_in_changes_between_members_as_percent_of_their_mean_size": null}, "ωB97M-V against r²SCAN+rVV10": {"on_each_member's_sign": {"agree": 2, "disagree": 0}, "on_each_pair's_order": {"agree": 0, "disagree": 0, "too_close_to_tell": 1}, "mean_difference": 0.155, "mean_absolute_difference_as_percent_of_the_mean_size": 6.6, "mean_absolute_difference_in_changes_between_members_as_percent_of_their_mean_size": null}, "CCSD(T) on a cluster against r²SCAN+rVV10": {"on_each_member's_sign": {"agree": 2, "disagree": 0}, "on_each_pair's_order": {"agree": 0, "disagree": 0, "too_close_to_tell": 1}, "mean_difference": 0.205, "mean_absolute_difference_as_percent_of_the_mean_size": 8.7, "mean_absolute_difference_in_changes_between_members_as_percent_of_their_mean_size": null}, "RPBE against r²SCAN+rVV10": {"on_each_member's_sign": {"agree": 2, "disagree": 0}, "on_each_pair's_order": {"agree": 0, "disagree": 0, "too_close_to_tell": 1}, "mean_difference": 0.0, "mean_absolute_difference_as_percent_of_the_mean_size": 0.4, "mean_absolute_difference_in_changes_between_members_as_percent_of_their_mean_size": null}}}, {"quantity": "the saddle's energy from the gas, in eV", "methods_and_checks": ["Plane-wave PAW DFT on slabs in the DFT code, with no zero-point terms. A learned potential proposed the structures, r²SCAN+rVV10 converged them, and any other method is a single point on those. This sort of step hasn't been checked against measurements. Where 17 of our saddles' energies from the gas were set against experiments, mostly for small molecules on silicon and metals, r²SCAN+rVV10 was off by 0.38 eV on average (70% of their mean size), and too low in 16. On the same structures the error was 0.30 eV (55%) in rev-vdW-DF2, 0.28 eV (51%) in RPBE. RPBE has no dispersion term, so can put a state that dispersion binds, as it does a large adsorbed molecule, far too high. The methods' agreement is therefore also counted without it. A value “on a cluster” is a hybrid's on the slab, corrected to the named method on a cluster that is cut from it, and so isn't independent of that hybrid's."], "members": [{"member": "Ge, at a surface Ge atom", "r²SCAN+rVV10": 2.23, "CCSD(T) on a cluster": 2.39, "HSE06-D3(BJ)": 2.18, "rev-vdW-DF2": 2.11, "RPBE": 2.37, "ωB97M-V": 2.34}, {"member": "Si, at a surface Si atom", "r²SCAN+rVV10": 2.25, "CCSD(T) on a cluster": 2.4, "HSE06-D3(BJ)": 2.2, "rev-vdW-DF2": 2.11, "RPBE": 2.36, "ωB97M-V": 2.34}], "agreement": {"margin": 0.03, "all methods but CCSD(T) on a cluster and RPBE": {"on_each_member's_sign": {"agree": 2, "disagree": 0}, "on_each_pair's_order": {"agree": 0, "disagree": 0, "too_close_to_tell": 1}}, "all methods": {"on_each_member's_sign": {"agree": 2, "disagree": 0}, "on_each_pair's_order": {"agree": 0, "disagree": 0, "too_close_to_tell": 1}}, "HSE06-D3(BJ) against r²SCAN+rVV10": {"on_each_member's_sign": {"agree": 2, "disagree": 0}, "on_each_pair's_order": {"agree": 0, "disagree": 0, "too_close_to_tell": 1}, "mean_difference": -0.05, "mean_absolute_difference_as_percent_of_the_mean_size": 2.2, "mean_absolute_difference_in_changes_between_members_as_percent_of_their_mean_size": null}, "rev-vdW-DF2 against r²SCAN+rVV10": {"on_each_member's_sign": {"agree": 2, "disagree": 0}, "on_each_pair's_order": {"agree": 0, "disagree": 0, "too_close_to_tell": 1}, "mean_difference": -0.13, "mean_absolute_difference_as_percent_of_the_mean_size": 5.8, "mean_absolute_difference_in_changes_between_members_as_percent_of_their_mean_size": null}, "ωB97M-V against r²SCAN+rVV10": {"on_each_member's_sign": {"agree": 2, "disagree": 0}, "on_each_pair's_order": {"agree": 0, "disagree": 0, "too_close_to_tell": 1}, "mean_difference": 0.1, "mean_absolute_difference_as_percent_of_the_mean_size": 4.5, "mean_absolute_difference_in_changes_between_members_as_percent_of_their_mean_size": null}, "CCSD(T) on a cluster against r²SCAN+rVV10": {"on_each_member's_sign": {"agree": 2, "disagree": 0}, "on_each_pair's_order": {"agree": 0, "disagree": 0, "too_close_to_tell": 1}, "mean_difference": 0.155, "mean_absolute_difference_as_percent_of_the_mean_size": 6.9, "mean_absolute_difference_in_changes_between_members_as_percent_of_their_mean_size": null}, "RPBE against r²SCAN+rVV10": {"on_each_member's_sign": {"agree": 2, "disagree": 0}, "on_each_pair's_order": {"agree": 0, "disagree": 0, "too_close_to_tell": 1}, "mean_difference": 0.125, "mean_absolute_difference_as_percent_of_the_mean_size": 5.6, "mean_absolute_difference_in_changes_between_members_as_percent_of_their_mean_size": null}}}, {"quantity": "the adsorption energy, in eV", "methods_and_checks": ["Plane-wave PAW DFT on slabs in the DFT code, with no zero-point terms. A learned potential proposed the structures, r²SCAN+rVV10 converged them, and any other method is a single point on those. This sort of step hasn't been checked against measurements. Where 17 of our saddles' energies from the gas were set against experiments, mostly for small molecules on silicon and metals, r²SCAN+rVV10 was off by 0.38 eV on average (70% of their mean size), and too low in 16. On the same structures the error was 0.30 eV (55%) in rev-vdW-DF2, 0.28 eV (51%) in RPBE. RPBE has no dispersion term, so can put a state that dispersion binds, as it does a large adsorbed molecule, far too high. The methods' agreement is therefore also counted without it. A value “on a cluster” is a hybrid's on the slab, corrected to the named method on a cluster that is cut from it, and so isn't independent of that hybrid's."], "members": [{"member": "Ge, at a surface Ge atom", "r²SCAN+rVV10": -0.13, "CCSD(T) on a cluster": -0.18, "HSE06-D3(BJ)": -0.23, "rev-vdW-DF2": -0.14, "RPBE": 0.12, "ωB97M-V": -0.18}, {"member": "Si, at a surface Si atom", "r²SCAN+rVV10": -0.12, "CCSD(T) on a cluster": -0.17, "HSE06-D3(BJ)": -0.21, "rev-vdW-DF2": -0.14, "RPBE": 0.09, "ωB97M-V": -0.17}], "agreement": {"margin": 0.03, "all methods but CCSD(T) on a cluster and RPBE": {"on_each_member's_sign": {"agree": 2, "disagree": 0}, "on_each_pair's_order": {"agree": 0, "disagree": 0, "too_close_to_tell": 1}}, "all methods": {"on_each_member's_sign": {"agree": 0, "disagree": 2}, "on_each_pair's_order": {"agree": 0, "disagree": 0, "too_close_to_tell": 1}}, "HSE06-D3(BJ) against r²SCAN+rVV10": {"on_each_member's_sign": {"agree": 2, "disagree": 0}, "on_each_pair's_order": {"agree": 0, "disagree": 0, "too_close_to_tell": 1}, "mean_difference": -0.095, "mean_absolute_difference_as_percent_of_the_mean_size": 76.0, "mean_absolute_difference_in_changes_between_members_as_percent_of_their_mean_size": null}, "rev-vdW-DF2 against r²SCAN+rVV10": {"on_each_member's_sign": {"agree": 2, "disagree": 0}, "on_each_pair's_order": {"agree": 0, "disagree": 0, "too_close_to_tell": 1}, "mean_difference": -0.015, "mean_absolute_difference_as_percent_of_the_mean_size": 12.0, "mean_absolute_difference_in_changes_between_members_as_percent_of_their_mean_size": null}, "ωB97M-V against r²SCAN+rVV10": {"on_each_member's_sign": {"agree": 2, "disagree": 0}, "on_each_pair's_order": {"agree": 0, "disagree": 0, "too_close_to_tell": 1}, "mean_difference": -0.05, "mean_absolute_difference_as_percent_of_the_mean_size": 40.0, "mean_absolute_difference_in_changes_between_members_as_percent_of_their_mean_size": null}, "CCSD(T) on a cluster against r²SCAN+rVV10": {"on_each_member's_sign": {"agree": 2, "disagree": 0}, "on_each_pair's_order": {"agree": 0, "disagree": 0, "too_close_to_tell": 1}, "mean_difference": -0.05, "mean_absolute_difference_as_percent_of_the_mean_size": 40.0, "mean_absolute_difference_in_changes_between_members_as_percent_of_their_mean_size": null}, "RPBE against r²SCAN+rVV10": {"on_each_member's_sign": {"agree": 0, "disagree": 2}, "on_each_pair's_order": {"agree": 0, "disagree": 0, "too_close_to_tell": 1}, "mean_difference": 0.23, "mean_absolute_difference_as_percent_of_the_mean_size": 184.0, "mean_absolute_difference_in_changes_between_members_as_percent_of_their_mean_size": null}}}, {"quantity": "the reaction energy, in eV", "methods_and_checks": ["Plane-wave PAW DFT on slabs in the DFT code, with no zero-point terms. A learned potential proposed the structures, r²SCAN+rVV10 converged them, and any other method is a single point on those. This sort of step hasn't been checked against measurements. Where 17 of our saddles' energies from the gas were set against experiments, mostly for small molecules on silicon and metals, r²SCAN+rVV10 was off by 0.38 eV on average (70% of their mean size), and too low in 16. On the same structures the error was 0.30 eV (55%) in rev-vdW-DF2, 0.28 eV (51%) in RPBE. RPBE has no dispersion term, so can put a state that dispersion binds, as it does a large adsorbed molecule, far too high. The methods' agreement is therefore also counted without it. A value “on a cluster” is a hybrid's on the slab, corrected to the named method on a cluster that is cut from it, and so isn't independent of that hybrid's."], "members": [{"member": "Ge, at a surface Ge atom", "r²SCAN+rVV10": -0.3, "CCSD(T) on a cluster": -0.29, "HSE06-D3(BJ)": -0.41, "rev-vdW-DF2": -0.33, "RPBE": -0.08, "ωB97M-V": -0.25}, {"member": "Si, at a surface Si atom", "r²SCAN+rVV10": -0.18, "CCSD(T) on a cluster": -0.17, "HSE06-D3(BJ)": -0.3, "rev-vdW-DF2": -0.22, "RPBE": 0.05, "ωB97M-V": -0.12}], "agreement": {"margin": 0.03, "all methods but CCSD(T) on a cluster and RPBE": {"on_each_member's_sign": {"agree": 2, "disagree": 0}, "on_each_pair's_order": {"agree": 1, "disagree": 0}}, "all methods": {"on_each_member's_sign": {"agree": 1, "disagree": 1}, "on_each_pair's_order": {"agree": 1, "disagree": 0}}, "HSE06-D3(BJ) against r²SCAN+rVV10": {"on_each_member's_sign": {"agree": 2, "disagree": 0}, "on_each_pair's_order": {"agree": 1, "disagree": 0}, "mean_difference": -0.115, "mean_absolute_difference_as_percent_of_the_mean_size": 47.9, "mean_absolute_difference_in_changes_between_members_as_percent_of_their_mean_size": 8.3}, "rev-vdW-DF2 against r²SCAN+rVV10": {"on_each_member's_sign": {"agree": 2, "disagree": 0}, "on_each_pair's_order": {"agree": 1, "disagree": 0}, "mean_difference": -0.035, "mean_absolute_difference_as_percent_of_the_mean_size": 14.6, "mean_absolute_difference_in_changes_between_members_as_percent_of_their_mean_size": 8.3}, "ωB97M-V against r²SCAN+rVV10": {"on_each_member's_sign": {"agree": 2, "disagree": 0}, "on_each_pair's_order": {"agree": 1, "disagree": 0}, "mean_difference": 0.055, "mean_absolute_difference_as_percent_of_the_mean_size": 22.9, "mean_absolute_difference_in_changes_between_members_as_percent_of_their_mean_size": 8.3}, "CCSD(T) on a cluster against r²SCAN+rVV10": {"on_each_member's_sign": {"agree": 2, "disagree": 0}, "on_each_pair's_order": {"agree": 1, "disagree": 0}, "mean_difference": 0.01, "mean_absolute_difference_as_percent_of_the_mean_size": 4.2, "mean_absolute_difference_in_changes_between_members_as_percent_of_their_mean_size": 0.0}, "RPBE against r²SCAN+rVV10": {"on_each_member's_sign": {"agree": 1, "disagree": 1}, "on_each_pair's_order": {"agree": 1, "disagree": 0}, "mean_difference": 0.225, "mean_absolute_difference_as_percent_of_the_mean_size": 93.7, "mean_absolute_difference_in_changes_between_members_as_percent_of_their_mean_size": 8.3}}}]}